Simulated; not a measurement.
{"formula": "KBiMnBr6", "space_group": "P-31c", "property": "magnetic ground state among collinear orders", "method": {"name": "r²SCAN+U+rVV10 (U = 1.7 eV on Mn)", "program": "dft", "known_error": "On oxides and halides with a U in our tests, it told rightly whether a magnet has a net moment or is an antiferromagnet in 158 of 184, missed measured ordered moments by 0.3 μB on average, and gave an order to 10 of 11 that really have none. Its competing phases and elements may have used any of our builds. Put on one zero, their energies agreed within 0.13 meV per atom in nine of ten, but about one magnetic run in fifty ended in another state."}, "notes": ["The moments are spins alone, and a site's is that within a sphere whose radius is about 0.4 of its atom's shortest bond.", "The values with spin–orbit coupling rest on a further run, with no atom moved and the spins started along c. All the others leave it out.", "In our tests on five chlorides and bromides, the gap in r²SCAN with a U was up to 1.5 eV too narrow.", "With spin–orbit coupling a gap in r²SCAN+U+rVV10 is usually too narrow, so it needn't be nearer the real one than the gap without.", "The nearest spins form triangles, whose three spins can't all be opposed. So a non-collinear order, which this search leaves out, may be lower."], "caution": "Some of these results are doubtful; see the notes after them.", "values": {"magnetic_order": "antiferromagnetic", "kind_of_order_is_decided_in_this_method": false, "net_moment_μB_per_formula_unit": 0.0, "site_moments_μB": {"Mn": [4.57, -4.57]}, "with_spin_orbit": {"sizes_of_spin_moments_μB": {"Mn": 4.57}}, "without_it_on_the_same_k_points": {"sizes_of_spin_moments_μB": {"Mn": 4.57}}, "list_of_orders": [{"order": "the ground state's order (spins opposed in 2/3 of the Mn–Mn pairs at 7.18 Å and 2/3 at 8.03 Å)", "energy_meV_per_magnetic_atom": -0.4}, {"order": "spins opposed in 2/3 of the Mn–Mn pairs at 7.18 Å and half at 8.03 Å", "energy_meV_per_magnetic_atom": -0.4}, {"order": "spins opposed in 2/3 of the Mn–Mn pairs at 7.18 Å and 1/3 at 8.03 Å", "energy_meV_per_magnetic_atom": -0.4}, {"order": "spins opposed in none of the Mn–Mn pairs at 7.18 Å and all at 8.03 Å", "energy_meV_per_magnetic_atom": -0.2}, {"order": "parallel spins", "energy_meV_per_magnetic_atom": 0}]}, "structure": {"cell": {"a": 7.178, "c": 13.752}, "sites": [["K", "2b", 0, 0, 0], ["Bi", "2c", "1/3", "2/3", 0.25], ["Mn", "2d", "2/3", "1/3", 0.25], ["Br", "12i", 0.0179, 0.3777, 0.6337]], "relaxed_in": "r²SCAN+U+rVV10 (U = 1.7 eV on Mn)", "starting_structure": "a calculated one from the Alexandria database"}, "ground_state": {"method": "r²SCAN+U+rVV10", "program": "dft", "energy_above_hull_meV_per_atom": 21}, "notes_on_the_results": {"notes": ["By their coarse meshes of k-points, the list's energies can be several meV off.", "The magnetic order is undecided, since the lowest states are too close to rank with confidence. One of them has a net moment of 5.0 μB per formula unit, and the values are for another. Spins are opposed in 2/3 of the Mn–Mn pairs at 7.18 Å and in 2/3 at 8.03 Å. The spins form alternating (110) layers, 3.6 Å apart. With its spins parallel, the net moment is 5.00 μB per formula unit, which counts the spin outside the spheres too. The spins lie 7.2 Å or more apart and hardly couple, so they would be paramagnetic at all but the lowest temperatures.", "This is the lowest state found from six collinear starts. The list's distances and energies, per Mn, are from rougher runs with fewer k-points, on the structure relaxed from parallel spins. With the full k-points, and relaxed only where that promised a gain, this state lies 0.4 meV per Mn below parallel spins. Relaxing this order promised next to no gain, so its structure is the one to which the parallel start relaxed. The gap depends on the order: in r²SCAN+U+rVV10 and on the same k-points, another state, with a net moment of 5.0 μB per formula unit, has a gap that is 0.06 eV narrower. The list leaves out further states, from −0.1 up.", "The ground state's band edges weren't searched for again with spin–orbit coupling, so its gap with that may be too wide."]}}